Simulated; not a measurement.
{"formula": "K2NaTlF6", "space_group": "Fm-3m", "property": "Seebeck coefficient against doping and temperature", "of": {"carriers": "electrons"}, "method": {"name": "Boltzmann equation at a constant relaxation time, on r²SCAN's bands with spin–orbit coupling", "program": "The DFT code and BoltzTraP2 26.3.1", "known_error": "In our only tests with gaps over 1 eV in r²SCAN, on three oxides and TiCoSb, whose gaps reach 2.2 eV, it fell short of all 14 measured coefficients, typically by a third."}, "notes": ["BoltzTraP2 interpolated the bands from 45 k-points that symmetry leaves distinct, and misses further points near the edges by about 1 meV.", "Each mass is that of one parabolic band with as many electrons and the same conductivity or Seebeck coefficient.", "While one sign of carrier conducts, the coefficient depends on how the relaxation time changes with energy, and not on its length. The second set of values has scattering in proportion to the density of states, which in doped crystals missed measurements by more, nearly always falling short, and sometimes had the wrong sign.", "The highest power factor is sought among the dopings of 10¹⁷ to 10²¹ per cm³ that give the coefficient the carriers' own sign, and leave the Fermi level within 0.5 eV of the gap.", "Doping only moves the Fermi level in the static crystal's bands, which is crude at 10²¹ per cm³. Phonon drag and polarons are left out, and whether the crystal can be so doped or so heated isn't calculated.", "The remaining notes are on the crystal's structure and ground state.", "A real form can lie above another if it is made at high pressure or temperature. DFT can also misrank two forms, as r²SCAN puts rutile above anatase, and hcp Co above bcc.", "The gap of a halide in r²SCAN is typically 25 to 35% too narrow, by our tests."], "values": {"net_doping_per_cm3": [1e+18, 1e+19, 1e+20, 1e+21], "seebeck_coefficient_microvolt_per_K": {"300 K": [-456, -262, -99, -24], "600 K": [-548, -351, -167, -47], "900 K": [-602, -404, -214, -68]}, "seebeck_coefficient_with_scattering_by_density_of_states_microvolt_per_K": {"300 K": [-404, -214, -65, -4], "600 K": [-495, -299, -120, -9], "900 K": [-545, -348, -160, -17]}, "conductivity_over_relaxation_time_1e18_per_ohm_m_s": {"300 K": [0.036, 0.36, 3.4, 25], "600 K": [0.034, 0.34, 3.3, 24], "900 K": [0.032, 0.32, 3.1, 23]}, "fermi_level_above_the_conduction_band_bottom_eV": {"300 K": [-0.07, -0.01, 0.1, 0.4], "600 K": [-0.2, -0.08, 0.07, 0.4], "900 K": [-0.35, -0.17, 0.03, 0.38]}, "conductivity_mass_in_electron_masses": {"300 K": [0.78, 0.78, 0.82, 1.1], "600 K": [0.83, 0.83, 0.86, 1.1], "900 K": [0.89, 0.89, 0.92, 1.2]}, "seebeck_mass_in_electron_masses": {"300 K": [0.75, 0.75, 0.76, 0.79], "600 K": [0.76, 0.76, 0.77, 0.79], "900 K": [0.77, 0.77, 0.78, 0.77]}, "highest_power_factor_over_relaxation_time_1e10_W_per_m_K2_s": {"300 K": 3.5, "600 K": 9.3, "900 K": 16}, "doping_at_that_power_factor_per_cm3": {"300 K": 5e+19, "600 K": 1e+20, "900 K": 2e+20}, "seebeck_coefficient_at_that_power_factor_microvolt_per_K": {"300 K": -136, "600 K": -141, "900 K": -149}, "gap_of_these_bands_eV": 4.4}, "structure": {"cell": {"a": 8.694}, "sites": [["K", "8c", 0.25, 0.25, 0.25], ["Na", "4a", 0, 0, 0], ["Tl", "4b", 0.5, 0.5, 0.5], ["F", "24e", 0.2525, 0, 0]], "relaxed_in": "r²SCAN", "starting_structure": "a calculated one from the Materials Project"}, "ground_state": {"method": "r²SCAN", "program": "dft", "energy_above_hull_meV_per_atom": 21, "magnetic_order": "none"}, "notes_on_the_results": {"notes": ["The bands have a gap of 4.40 eV, against a gap of 4.42 eV without spin–orbit coupling.", "Within 0.3 eV of their bottom, the conduction bands have minima at Γ (one valley).", "The remaining notes are on the crystal's structure and ground state.", "Another structure of this formula, one from Alexandria in space group P2_1/c, lies 21 meV per atom below the crystal."]}, "run_times": {"this_property": ["r²SCAN+SOC single point with band energies, 2 runs (10 atoms, 4×4×4 k-mesh): 10 s (bands at 2 k-points) and 14 s (bands at 16 k-points) on 4 vCPUs (AMD EPYC).", "r²SCAN+SOC single point with band energies (10 atoms, 4×4×4 k-mesh, bands at 55 k-points): 10 s on 16 vCPUs (AMD EPYC).", "BoltzTraP2, band interpolation and Boltzmann transport (10 atoms, 13 bands, 45 irreducible k-points): 11 s on 4 vCPUs (Intel Xeon).", "BoltzTraP2, band interpolation and search for valleys (10 atoms, 13 bands, 45 irreducible k-points): 3 s on 4 vCPUs (AMD EPYC).", "Together these used 5.2 vCPU-minutes."]}}